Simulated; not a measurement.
{"fragment": "cyclo[CH(SiCl3)CHCHCHCH]", "formula": "SiC5H5Cl3", "face": "hexagonal MoSi₂(10-11)", "about": "Part of a network of reactions for the thermal atomic layer deposition of MoSi2 on itself. The slab was cut from the crystal at rev-vdW-DF2's lattice (a = 4.612, c = 6.600 Å), and is 6.8 Å thick, with its lowest 45% of atoms held and Si outermost. In rev-vdW-DF2 it had the lowest surface energy, by only 0.7%, of 24 endings of 6 low-index faces that aren't polar, each in its smallest cell, at chemical potentials midway between those of the film's equilibria with its two neighbouring solids. In rev-vdW-DF2's tests of this slab with Cl, CO and an adatom, a finer k-mesh than the energies' moved an energy of adsorption by up to 0.02 eV (1.5%), a wider cell (where the site was the same) by 0.02 eV (1.3%), and more held layers by 0.03 eV (2.0%), where the percentages are of those energies' mean size. The solid MoSi2 of a cycle's reactions is the usual form, against which this one's static energy is +0.028 eV an atom in rev-vdW-DF2. The film is taken to be this form of the crystal, though it may grow in another, or be amorphous.", "method": "Plane-wave PAW DFT. rev-vdW-DF2 made the structures and vibrations, from starts that learned potentials proposed, and r²SCAN+rVV10, optB88-vdW and RPBE are single points on those structures. optB88-vdW is close kin to rev-vdW-DF2, so their agreement shows little, and RPBE has no dispersion, so it binds large fragments too weakly. A star marks what is adsorbed. Each fragment is alone in its cell on a clean face, where a film that grows is crowded and rough. Energies are electronic, with no zero-point energy unless they say so. The slab is Mo18Si42, with its lowest 27 atoms held, in a cell of 1.07 nm² by 25 Å, with a dipole correction. Its k-mesh is 2×2 shifted for structures and 3×3 for energies, which are extrapolated from a Gaussian smearing of 0.2 eV. Each energy had a search for lower electronic states. rev-vdW-DF2's also tested for a magnet, and the other methods have spin only where it found one. Free molecules and solids were relaxed in rev-vdW-DF2 too, in cells and meshes of their own, and each method has one cutoff for them and the slab. Atoms count as bonded within 1.22 times the sum of their covalent radii plus 0.1 Å, and hollows of different stacking aren't told apart. Wavenumbers are with the slab held still, so by the reduced mass the stretch of a bond to one of its atoms is too low, by up to about half where that atom is much the lighter.", "search": "The learned potential PET-MAD relaxed 112 starts, which were made by bringing the free molecule down onto the face, so a form that lies behind a barrier isn't among them. It then tried 96 changes to the lowest. Another learned potential relaxed 144 more starts. DFT relaxed 5 of the proposed structures.", "known_errors": ["Against 9 binding energies of H, O and small molecules on Ru, Rh and Ir, derived from measurements, the mean absolute error was 0.33 eV (29% of the mean size) in rev-vdW-DF2, 0.49 (43%) in r²SCAN+rVV10, 0.33 (29%) in optB88-vdW and 0.29 (25%) in RPBE. In rev-vdW-DF2, all of them were too strong. RPBE's error is mostly that of NH₃ and two alkanes, which it binds too weakly or not at all. In rev-vdW-DF2, 7 differences between them of over 0.2 eV (0.61 on average) were 25% off, and 100% had the right sign. So rev-vdW-DF2 missed our pass mark (0.2 eV and 25%, with differences under 50% off and 85% right in sign). Trends between faces are barely tested. No measured case had a halogen, a precursor or a large ligand, or was on Mo or a compound.", "A random 75 early fragments were searched again, about three times as hard and from another seed. In rev-vdW-DF2 that found a state over 0.1 eV lower (3% of a mean formation energy) in 6 of them, by at most 0.8 eV. The larger ones among them had had about 50 to 65 starts on PET-MAD, where later ones have 112."], "adsorption_energy_eV": {"reaction": "cyclo[CH(SiCl3)CHCHCHCH](g) → cyclo[CH(SiCl3)CHCHCHCH]*", "rev-vdW-DF2": -1.38, "r²SCAN+rVV10": -1.56, "optB88-vdW": -1.45, "RPBE": -0.22, "range": "1.34 eV, 116% of their mean size (0.18 eV without RPBE)", "signs": "agree"}, "formation_energy_eV": {"reaction": "3 HCl(g) + SiH4(g) + 5 CH4(g) → cyclo[CH(SiCl3)CHCHCHCH]* + 11 H2(g)", "rev-vdW-DF2": 2.05, "r²SCAN+rVV10": 2.52, "optB88-vdW": 1.87, "RPBE": 4.29, "range": "2.42 eV, 90% of their mean size (0.65 eV without RPBE)", "signs": "agree"}, "desorption": {"about": "Whole, by detailed balance with an ideal gas, assuming that every collision sticks with no barrier, on 15 sites a nm². It may react sooner. The adsorbate's atoms vibrate harmonically on a rigid slab, with imaginary modes and those under 50 cm⁻¹ raised to that, which understates the entropy of what is loosely bound.", "°C": [200, 300, 400], "rev-vdW-DF2_zero_point_change_on_adsorbing_eV": 0.02, "free_energy_of_adsorption_at_10_Pa_eV": {"rev-vdW-DF2": [0.09, 0.39, 0.69], "r²SCAN+rVV10": [-0.08, 0.21, 0.51], "optB88-vdW": [0.03, 0.32, 0.62]}, "log10_rate_constant_per_s": {"rev-vdW-DF2": [4.7, 7.1, 8.8], "r²SCAN+rVV10": [2.9, 5.6, 7.5], "optB88-vdW": [4.0, 6.6, 8.3], "range": [1.8, 1.5, 1.3]}, "unbound_at_this_structure_or_too_weakly_bound_for_a_rate_in": ["RPBE"]}, "in_rev-vdW-DF2": {"bonded": "C to 1 Si (×2)", "bonds_to_the_slab_Å": {"C11–Si(s)": [1.94], "C13–Si(s)": [1.94]}, "own_bonds_Å": {"Cl1–Si2": 2.05, "Si2–Cl3": 2.06, "Si2–Cl4": 2.05, "Si2–C5": 1.87, "C5–C7": 1.5, "C7–C9": 1.34, "C9–C11": 1.5, "C5–C13": 1.56, "C11–C13": 1.56}, "bader_charge_e": -1.19, "bader_charges_e": {"Cl1": -0.73, "Si2": 2.8, "Cl3": -0.75, "Cl4": -0.73, "C5": -0.69, "C7": -0.04, "C9": -0.04, "C11": -0.59, "C13": -0.59}, "work_function_eV": {"clean": 5.07, "with_it": 4.95}, "largest_move_of_a_slab_atom_Å": 0.29, "wavenumbers_cm-1": "14 20 29 54 63 95 106 166 169 191 210 277 300 359 432 510 558 571 604 676 734 756 797 887 916 932 996 1012 1017 1075 1098 1133 1182 1193 1250 1312 1591 2777 2926 2940 3084 3107", "structure_Å": "Cl1 0.00 0.00 4.60; Si2 -1.48 -1.16 3.77; Cl3 -0.59 -2.78 2.84; Cl4 -2.71 -1.86 5.25; C5 -2.43 -0.18 2.50; H6 -1.63 0.16 1.79; C7 -3.18 1.01 3.03; H8 -2.71 1.78 3.64; C9 -4.46 1.02 2.62; H10 -5.18 1.80 2.86; C11 -4.79 -0.14 1.74; H12 -5.69 -0.70 2.06; C13 -3.51 -1.03 1.76; H14 -3.73 -1.97 2.29; Si(s) -5.12 0.45 -0.08; Si(s) -2.98 -1.54 -0.03"}, "run_times": ["a search for a fragment's poses with the learned potential PET-MAD (74 atoms): 422 s on 16 vCPUs (AMD EPYC).", "relaxations with a learned potential, and not DFT (74 atoms): 39 s on one shared H100.", "rev-vdW-DF2 relaxation of a slab, 6 runs (60 to 74 atoms): 35 to 160 s each on 16 vCPUs (AMD EPYC, Intel Xeon).", "rev-vdW-DF2 single point on a slab, with a search for lower electronic states, 3 runs (60 to 74 atoms): 21 to 524 s each on 16 vCPUs (AMD EPYC, Intel Xeon).", "r²SCAN+rVV10 single point on a slab, with a search for lower electronic states, 2 runs (60 to 74 atoms): 94 to 212 s each on 16 vCPUs (Intel Xeon).", "optB88-vdW single point on a slab, with a search for lower electronic states, 2 runs (60 to 74 atoms): 30 to 38 s each on 16 vCPUs (AMD EPYC, Intel Xeon).", "RPBE single point on a slab, with a search for lower electronic states, 2 runs (60 to 74 atoms): 33 to 58 s each on 16 vCPUs (Intel Xeon).", "rev-vdW-DF2 force constants of an adsorbate by finite differences in the DFT code, 3 runs (74 atoms): 363 to 1,437 s each on 16 vCPUs (AMD EPYC, Intel Xeon)."]}